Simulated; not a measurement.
{"formula": "CoPt3", "space_group": "Pm-3m", "property": "relaxed structure and ground state", "method": {"name": "PBEsol", "program": "dft", "in_general": "The crystal is relaxed with density functional theory in a plane-wave PAW code, using PBEsol, a GGA functional, with spin. DFT starts from a learned potential's guess (PET-MAD or PET-OMat) where that lies near the starting structure, and from the starting structure too where the guess goes far. A few collinear magnetic orders are tried wherever a moment survives, and the relaxation keeps the starting symmetry unless such an order lowers it. All this is at 0 K, for perfectly ordered crystals, without zero-point energy, spin–orbit coupling, a Hubbard U or long-range dispersion forces."}, "structure": {"cell": {"a": 3.831}, "sites": [["Co", "1a", 0, 0, 0], ["Pt", "3c", 0, 0.5, 0.5]], "relaxed_in": "PBEsol", "starting_structure": "a measured one from the Crystallography Open Database", "before_relaxation": {"space_group": "Pm-3m", "cell": {"a": 3.831}, "sites": [["Co", "1a", 0, 0, 0], ["Pt", "3c", 0, 0.5, 0.5]]}}, "values": {"volume_Å3_per_atom": 14.05, "density_g_per_cm3": 19.03, "formation_energy_eV_per_atom": -0.048, "band_gap_eV": 0.0, "magnetic_order": "ferromagnetic", "net_spin_moment_μB_per_formula_unit": 2.77, "largest_atomic_spin_moment_μB": 1.92}, "measured": ["Measured at an unlisted temperature: a = 3.831 Å (Geisler and Martin, Journal of Applied Physics 23, 375, 1952; COD 1524398). The relaxed volume is the same."], "notes_on_the_results": {"notes": ["Relaxed CoPt₃: space group Pm-3m, 4 atoms in the primitive cell, 14.05 Å³ per atom, 19.03 g/cm³", "Neighbours: Co has 12 Pt at 2.71 Å [cuboctahedron]. Pt has 4 Co at 2.71 Å and 8 Pt at 2.71 Å [cuboctahedron]. The shortest Co–Co distance is 3.83 Å.", "Formation energy: −0.048 eV per atom, from ferromagnetic hcp Co (space group P6_3/mmc) and fcc Pt (space group Fm-3m).", "Magnetism: ferromagnetic, with a net moment of 2.77 μB per formula unit (μ₀M = 0.575 T). The moments within atomic spheres, whose radii are about 0.4 of each atom's shortest bond and so grow with it, are Co 1.92, Pt 0.31 μB.", "This is the lowest state found from six collinear starts. On the structure relaxed from parallel spins, rougher runs with fewer k-points give the states these energies in meV per Co, by the share of Co–Co pairs that are opposed: parallel, 0; 1/3 at 3.83 Å, +14.5; all at 3.83 Å, +30; 1/6 at 3.83 Å, +39. With each relaxed and with the full k-points, the best other state lies 11.4 meV per Co higher. The list leaves out further states, from +58 up.", "Band gap (PBEsol): none, so it is a metal. The density of states at the Fermi level, averaged over about 0.1 eV, is 1.37 per eV per atom. Its spin polarisation is 34%, in favour of the minority spin."]}, "run_times": {"this_calculation": ["PBEsol single point, 11 runs: from 5 s (4 atoms, 1,024 k-points, spin-polarised, light settings) to 33 s (8 atoms, 1,728 k-points, spin-polarised) on 4 vCPUs (Intel Xeon), summing to 2.2 min.", "PBEsol relaxation, 3 runs (spin-polarised): from 8 s (4 atoms, 686 k-points, 5 steps) to 17 s (4 atoms, 3,456 k-points, 4 steps) on 4 vCPUs (Intel Xeon), summing to 41 s.", "PBEsol single point with band energies (4 atoms, 3,456 k-points, bands at 140 k-points, spin-polarised): 11 s on 4 vCPUs (Intel Xeon).", "Together these used 12 vCPU-minutes."]}}